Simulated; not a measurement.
{"material": "amorphous Ti₄₆Ta₃₂Nb₂₂ oxide", "family": "optical oxide films and glasses", "design": {"base": "Ti", "second": "Ta", "second_percent": 32, "third": "Nb", "third_percent": 22, "fourth": null, "fourth_percent": 0}, "nominal_atomic_percent": {"Nb": 6.73, "O": 69.42, "Ta": 9.79, "Ti": 14.07}, "method": "One cell of this glass, which learned potentials quenched from the melt and DFT then relaxed. One cell's values scatter about the glass's. Springs kept the hot anions from pairing. So fast a quench leaves more disorder than a real glass has, and the composition may really crystallise or unmix. VASP then calculated the cells in r²SCAN+rVV10 at one k-point, without spin. A cell counts as relaxed if no force is over 0.15 eV/Å. A learned potential proposes how the ions follow a strain or a field, and directions in which it slides are pinned. That can leave one cell's modulus a fifth too high. The moduli are Voigt's averages, an upper bound. Neighbours are counted within 1.32 times the cation's usual distance to its three nearest anions, and their means are over the cations. The mean bond length averages each kind of bond's median. The formation energy is from the elements' crystals and molecules, whose runs had their own cutoff and k-meshes, with no correction. The electrons' responses are plain r²SCAN's. The spectrum is of independent electrons on a finer mesh, with the empty bands raised by HSE06's shift. Tauc's line is fitted where α is 30,000 to 200,000 per cm, and no gap is given where it ends well below the cells' lowest transitions. The index is at 633 nm, from ε∞ in a finite field, with that spectrum's dispersion.", "check_against_measurements": {"summary": "Against measurements on dense films and bulk glasses of oxides and oxynitrides, this method's mean error, and its root-mean-square error in a change, were: density 1% low and 5% (45 cases); Young's modulus 18% low and 21% (29 cases); index 1% high and 3% (34 cases); dielectric constant κ 3% low and 37% (76 cases); Tauc gap 13% low and 23% (31 cases, and 1 with no value). Over amorphous materials of all sorts, they were 1% high and 2% for 50 bond lengths, and 1% high and 13% for 53 coordination numbers. No formation energy or thermal conductivity was compared.", "properties": {"density": {"bar": "met", "least_change_taken_as_resolved": "12%"}, "Young's modulus": {"bar": "missed, with an error in a change of 21% (23% among films), against a bar of 11% and 64% for predicting no change", "least_change_taken_as_resolved": "26%"}, "refractive index": {"bar": "missed, with an error in a change of 4.1% among films, against a bar of 3.5% and 19% for predicting no change", "least_change_taken_as_resolved": "7%"}, "dielectric constant κ": {"bar": "missed, with an error in a change of 37% (45% among films), against a bar of 15% and 90% for predicting no change", "least_change_taken_as_resolved": "57%"}, "Tauc gap": {"bar": "missed, with an error in a change of 23%, against a bar of 9% and 39% for predicting no change", "least_change_taken_as_resolved": "26%"}, "mean bond length": {"bar": "missed, with an error in a change of 2.7% among films, against a bar of 2% and 22% for predicting no change", "least_change_taken_as_resolved": "4%"}, "mean coordination number": {"bar": "missed, with an error in a change of 13% (15% among films), against a bar of 10% and 69% for predicting no change", "least_change_taken_as_resolved": "17%"}}}, "atoms_in_the_cell": {"Nb": 7, "O": 68, "Ta": 9, "Ti": 14}, "density_g_per_cm3": 5.307, "youngs_modulus_gpa": 91.12, "mean_coordination": 5.467, "mean_bond_length_angstrom": 1.933, "formation_energy_ev_per_atom": -3.091, "static_dielectric_constant": 27.754, "refractive_index": 2.268, "tauc_gap_ev": 4.087, "bulk_modulus_gpa": 74.493, "shear_modulus_gpa": 35.151, "electronic_dielectric_constant": 4.872, "hse06_gap_between_levels_at_gamma_ev": 4.172, "failures": [], "structure_from_the_learned_potential": {"cubic_cell_side_angstrom": 10.879, "positions_angstrom": {"Nb": [[6.298, 10.17, 4.587], [6.672, 4.91, 10.056], [2.864, 6.399, 8.078], [7.875, 1.195, 2.242], [2.67, 0.498, 9.187], [10.7, 2.124, 8.284], [7.814, 8.935, 7.165]], "O": [[4.38, 5.982, 3.704], [10.571, 6.703, 9.994], [10.311, 3.416, 4.695], [6.107, 2.082, 2.065], [3.68, 10.845, 7.774], [7.837, 9.362, 5.196], [8.284, 4.11, 10.479], [1.418, 0.692, 1.173], [3.102, 4.849, 9.167], [1.549, 9.474, 3.374], [9.015, 2.896, 2.195], [3.842, 8.044, 7.634], [1.213, 8.397, 8.225], [3.556, 8.211, 1.511], [6.581, 4.743, 8.212], [8.242, 5.008, 3.791], [9.564, 1.203, 9.554], [2.562, 7.168, 9.999], [0.673, 1.475, 3.695], [6.897, 7.608, 8.229], [2.331, 9.908, 10.333], [9.649, 8.084, 2.742], [0.998, 3.877, 2.6], [6.01, 4.716, 2.051], [7.141, 0.638, 0.241], [8.026, 8.841, 0.543], [3.102, 2.732, 0.918], [6.848, 10.5, 2.816], [4.72, 9.231, 4.747], [4.278, 10.598, 1.386], [9.279, 0.273, 1.406], [7.778, 6.528, 10.718], [10.478, 5.982, 4.404], [1.309, 5.957, 7.195], [0.963, 3.113, 6.911], [3.332, 5.229, 1.226], [10.367, 9.548, 10.058], [0.165, 0.062, 5.482], [2.099, 4.728, 4.938], [5.739, 3.995, 4.753], [4.746, 3.113, 6.804], [5.415, 3.659, 10.644], [0.281, 8.282, 5.411], [5.715, 1.087, 4.962], [1.027, 8.53, 1.147], [2.935, 0.586, 3.093], [7.74, 9.729, 9.092], [2.883, 1.562, 5.451], [3.679, 3.241, 3.292], [9.54, 4.931, 6.626], [9.66, 5.629, 1.488], [0.962, 0.323, 8.043], [2.351, 9.783, 5.966], [4.14, 5.701, 6.867], [10.266, 3.796, 8.965], [9.605, 1.806, 6.801], [7.006, 7.112, 2.676], [9.573, 9.756, 7.349], [6.048, 9.856, 6.8], [8.527, 1.151, 4.093], [6.776, 6.025, 5.585], [5.389, 9.223, 10.253], [8.805, 7.466, 6.503], [5.399, 6.57, 10.384], [0.769, 4.351, 0.079], [1.667, 6.639, 2.983], [1.757, 2.276, 9.409], [4.289, 1.111, 9.976]], "Ta": [[0.489, 9.545, 6.883], [0.796, 8.218, 10.185], [9.927, 4.339, 2.915], [0.401, 7.88, 3.583], [4.508, 2.485, 5.09], [0.502, 4.62, 6.002], [2.476, 9.969, 1.641], [2.81, 5.143, 3.224], [8.841, 10.603, 10.464]], "Ti": [[4.947, 3.33, 1.546], [1.91, 0.225, 4.654], [6.312, 5.586, 3.618], [10.028, 1.574, 4.973], [8.368, 7.321, 1.566], [6.821, 8.11, 9.966], [4.174, 9.447, 6.647], [5.658, 4.805, 6.579], [5.38, 0.007, 0.044], [8.727, 5.992, 5.48], [3.832, 6.856, 0.452], [2.361, 3.753, 10.448], [10.01, 4.984, 10.431], [1.881, 2.001, 2.355]]}}, "structure_relaxed_by_dft": {"cubic_cell_side_angstrom": 10.81, "positions_angstrom": {"Nb": [[6.255, 10.059, 4.538], [6.617, 4.818, 10.002], [2.852, 6.423, 8.01], [7.853, 1.138, 2.24], [2.635, 0.512, 9.182], [10.632, 2.102, 8.223], [7.757, 8.871, 7.119]], "O": [[4.36, 5.96, 3.663], [10.493, 6.676, 9.909], [10.225, 3.394, 4.658], [6.091, 2.047, 2.072], [3.648, 0.089, 7.725], [7.72, 9.077, 5.124], [8.232, 4.025, 10.427], [1.365, 0.66, 1.09], [3.125, 4.863, 9.07], [1.552, 9.439, 3.374], [8.966, 2.843, 2.224], [3.852, 8.083, 7.671], [1.229, 8.298, 8.17], [3.513, 8.147, 1.54], [6.575, 4.73, 8.147], [8.195, 5.067, 3.722], [9.505, 1.224, 9.523], [2.557, 7.116, 9.971], [0.611, 1.432, 3.629], [6.803, 7.555, 8.152], [2.323, 9.789, 10.31], [9.516, 8.015, 2.757], [0.998, 3.864, 2.566], [5.998, 4.696, 1.975], [7.124, 0.645, 0.262], [7.991, 8.755, 0.525], [3.068, 2.701, 0.919], [6.795, 10.376, 2.763], [4.644, 9.199, 4.72], [4.295, 10.491, 1.473], [9.264, 0.212, 1.418], [7.74, 6.439, 10.633], [10.443, 5.937, 4.372], [1.293, 5.922, 7.139], [0.975, 3.046, 6.842], [3.307, 5.176, 1.181], [10.321, 9.496, 9.956], [0.188, 0.113, 5.504], [2.097, 4.655, 4.904], [5.769, 3.992, 4.719], [4.709, 3.155, 6.763], [5.324, 3.58, 10.54], [0.254, 8.255, 5.344], [5.695, 1.072, 4.92], [0.952, 8.433, 1.215], [2.881, 0.63, 3.018], [7.651, 9.672, 9.043], [2.873, 1.578, 5.376], [3.716, 3.241, 3.264], [9.443, 4.884, 6.546], [9.62, 5.591, 1.455], [0.939, 0.294, 8.05], [2.323, 9.735, 5.952], [4.124, 5.761, 6.773], [10.212, 3.8, 8.875], [9.499, 1.821, 6.77], [6.866, 7.116, 2.591], [9.473, 9.754, 7.274], [6.031, 9.865, 6.743], [8.425, 1.034, 4.121], [6.734, 6.08, 5.514], [5.319, 9.1, 10.251], [8.84, 7.392, 6.61], [5.382, 6.488, 10.286], [0.79, 4.355, 0.048], [1.67, 6.594, 2.966], [1.77, 2.283, 9.357], [4.269, 1.049, 9.997]], "Ta": [[0.477, 9.466, 6.842], [0.81, 8.162, 10.15], [9.868, 4.325, 2.905], [0.387, 7.838, 3.505], [4.517, 2.49, 5.045], [0.501, 4.584, 5.973], [2.476, 9.89, 1.642], [2.792, 5.088, 3.191], [8.795, 10.527, 10.388]], "Ti": [[4.936, 3.288, 1.544], [1.886, 0.249, 4.616], [6.272, 5.598, 3.572], [9.934, 1.564, 4.949], [8.298, 7.241, 1.549], [6.766, 8.028, 9.902], [4.149, 9.47, 6.642], [5.638, 4.82, 6.533], [5.376, 10.769, 0.114], [8.683, 6.03, 5.456], [3.843, 6.811, 0.458], [2.397, 3.785, 10.383], [9.935, 4.956, 10.335], [1.798, 1.972, 2.264]]}}, "run_times": ["melt and quench on the learned potential PET-MAD-S 1.6 (with VASP's single points, to correct its pressure), 6 runs (98 to 102 atoms): 8,139 to 9,187 s each on 4 vCPUs (AMD EPYC).", "r²SCAN+rVV10 relaxation in VASP, 6 runs (98 to 102 atoms): 542 to 2,193 s each on 16 vCPUs (AMD EPYC).", "r²SCAN response to a field in VASP, 4 runs (98 atoms): 1,245 to 1,957 s each on 16 vCPUs (AMD EPYC, Intel Xeon).", "r²SCAN+rVV10 force constants in VASP, 4 runs (98 atoms): 517 to 1,216 s each on 16 vCPUs (AMD EPYC, Intel Xeon).", "r²SCAN+rVV10 elastic constants in VASP, 6 runs (98 to 102 atoms): 1,155 to 1,770 s each on 16 vCPUs (AMD EPYC).", "HSE06 levels in VASP, 4 runs (98 atoms): 267 to 743 s each on 16 vCPUs (AMD EPYC).", "r²SCAN optical spectrum in VASP, 4 runs (98 atoms): 898 to 1,152 s each on 16 vCPUs (AMD EPYC)."]}